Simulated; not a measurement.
{"material": "amorphous C₅₇H₂₅Si₁₈ at 2.700 g/cm³", "family": "covalent amorphous films", "design": {"base": "C", "second": "H", "second_percent": 25, "third": "Si", "third_percent": 18, "fourth": null, "fourth_percent": 0, "packing": 105}, "nominal_atomic_percent": {"C": 57.0, "H": 25.0, "Si": 18.0}, "method": "One cell of this glass, which learned potentials quenched from the melt and DFT then relaxed. One cell's values scatter about the glass's. Springs hindered gas molecules from forming while it was hot, and where there is Si they also hinder any O from bonding to C or H. The density is an input. So fast a quench leaves far more dangling bonds than a real film has, and the composition may really crystallise or unmix. VASP then calculated the cells in r²SCAN+rVV10 at one k-point, without spin. A learned potential proposes how the ions follow a strain or a field, and directions in which it slides are pinned. That can leave one cell's modulus a fifth too high. The moduli are Voigt's averages, an upper bound. Neighbours are counted within 0.4 Å of the sum of their covalent radii but not across four-membered rings, and their means are over the atoms other than hydrogen. The mean bond length averages each kind of bond's median, and leaves out bonds to hydrogen. The formation energy is from the elements' crystals and molecules, with no correction. The electrons' responses are plain r²SCAN's. The spectrum is of independent electrons on a finer mesh, with the empty bands raised by HSE06's shift. The index is at 633 nm, from ε∞ in a finite field, with that spectrum's dispersion.", "check_against_measurements": {"summary": "Against measurements on deposited films, at their measured densities, this method's mean error, and its root-mean-square error in a change, were: Young's modulus 15% high and 31% (9 cases, and 4 with no value); index 31% high and 76% (10 cases, and 7 with no value); dielectric constant κ 4% low and 23% (13 cases, and 1 with no value). Over amorphous materials of all sorts, they were 1% high and 2% for 50 bond lengths, and 1% high and 13% for 53 coordination numbers. The index did no better than predicting no change. No formation energy or thermal conductivity was compared.", "properties": {"Young's modulus": {"bar": "missed, with an error in a change of 31%, against a bar of 22% and 143% for predicting no change", "least_change_taken_as_resolved": "37%"}, "dielectric constant κ": {"bar": "missed, with an error in a change of 23%, against a bar of 15% and 40% for predicting no change", "least_change_taken_as_resolved": "27%"}, "mean bond length": {"bar": "missed, with an error in a change of 2.7% among films, against a bar of 2% and 22% for predicting no change", "least_change_taken_as_resolved": "4%"}, "mean coordination number": {"bar": "missed, with an error in a change of 13% (15% among films), against a bar of 10% and 69% for predicting no change", "least_change_taken_as_resolved": "17%"}}, "failed": {"refractive index": "an error in a change of 76%, against a bar of 3.5% and 18% for predicting no change"}}, "atoms_in_the_cell": {"C": 69, "H": 30, "Si": 22}, "density_g_per_cm3": 2.7, "youngs_modulus_gpa": 268.41, "mean_coordination": 3.747, "mean_bond_length_angstrom": 1.715, "formation_energy_ev_per_atom": 0.366, "pressure_gpa": 19.634, "bulk_modulus_gpa": 200.728, "shear_modulus_gpa": 105.083, "hse06_gap_between_levels_at_gamma_ev": 0.762, "failures": ["It gave no response to a field. Its ε∞ was very uneven or far too large, as a level in the gap can make it, and is left out."], "structure_from_the_learned_potential": {"cubic_cell_side_angstrom": 9.684, "positions_angstrom": {"C": [[8.742, 4.246, 9.483], [7.609, 6.222, 1.408], [0.778, 8.41, 9.387], [9.266, 1.821, 2.763], [8.34, 2.922, 6.267], [3.363, 1.479, 1.145], [4.901, 4.439, 7.494], [3.282, 4.05, 2.459], [6.913, 9.266, 7.722], [2.143, 2.56, 4.008], [0.292, 8.821, 6.913], [4.149, 4.774, 0.223], [5.653, 3.986, 2.086], [5.958, 7.252, 9.38], [5.23, 7.845, 7.146], [2.851, 6.733, 8.703], [8.349, 5.602, 0.261], [7.811, 0.155, 0.861], [3.771, 4.407, 8.469], [1.815, 4.039, 6.136], [9.588, 0.32, 6.078], [4.711, 0.868, 5.979], [6.004, 3.215, 9.404], [9.414, 2.495, 4.06], [7.944, 7.656, 4.013], [8.979, 6.572, 9.222], [9.045, 7.914, 9.613], [1.896, 3.728, 0.714], [1.948, 5.358, 6.804], [6.92, 5.431, 5.49], [5.807, 2.614, 4.712], [5.497, 4.28, 0.626], [0.613, 5.923, 7.119], [6.922, 9.195, 6.334], [3.446, 1.483, 5.649], [4.526, 3.731, 2.95], [0.472, 6.205, 8.506], [2.648, 5.303, 8.141], [3.121, 4.368, 1.125], [1.328, 8.348, 3.688], [6.141, 3.754, 8.016], [4.844, 9.301, 5.08], [6.899, 7.474, 0.853], [2.092, 3.519, 3.012], [8.206, 2.326, 4.901], [5.782, 8.375, 5.888], [1.054, 3.629, 1.936], [6.019, 8.181, 8.213], [9.264, 5.843, 6.201], [7.527, 9.117, 3.699], [2.247, 2.204, 0.448], [2.318, 1.115, 6.402], [1.487, 7.05, 9.256], [7.931, 8.436, 0.526], [0.928, 1.519, 0.72], [1.05, 1.15, 5.678], [4.596, 2.869, 4.039], [8.067, 1.133, 9.411], [1.006, 1.989, 4.579], [7.268, 0.85, 8.235], [0.349, 2.335, 1.785], [7.917, 5.926, 6.435], [3.408, 2.276, 4.54], [5.817, 1.793, 5.812], [7.102, 3.116, 4.207], [0.384, 8.564, 2.517], [0.895, 9.328, 8.218], [3.037, 0.076, 1.544], [7.326, 4.668, 4.224]], "H": [[9.571, 5.514, 5.215], [9.569, 3.583, 3.882], [6.106, 4.917, 5.966], [1.46, 6.643, 0.6], [4.001, 2.028, 1.817], [1.923, 9.233, 3.917], [6.917, 4.512, 8.027], [2.79, 3.754, 5.767], [2.458, 2.159, 9.045], [6.274, 6.306, 8.899], [4.202, 5.463, 5.323], [8.644, 7.635, 4.85], [4.549, 3.998, 6.564], [5.334, 2.356, 9.403], [9.256, 2.613, 6.77], [8.401, 3.986, 6.247], [9.021, 0.883, 6.868], [8.522, 4.286, 8.407], [0.977, 8.162, 6.384], [3.447, 9.423, 2.49], [5.13, 5.485, 7.29], [3.86, 8.837, 4.982], [9.087, 8.241, 7.139], [1.185, 4.152, 5.264], [6.203, 5.072, 0.408], [3.456, 3.353, 8.472], [8.391, 4.83, 4.038], [0.8, 8.113, 4.609], [4.708, 0.51, 7.015], [7.556, 6.317, 7.376]], "Si": [[6.504, 5.455, 2.701], [2.994, 6.296, 5.518], [6.902, 2.651, 2.382], [8.687, 0.129, 2.5], [0.801, 5.315, 2.832], [4.225, 0.189, 0.065], [2.673, 0.023, 7.841], [1.306, 9.366, 1.179], [0.982, 4.398, 8.944], [5.658, 9.195, 3.334], [4.728, 7.142, 2.607], [6.356, 7.001, 4.701], [2.451, 6.818, 3.405], [4.235, 6.72, 0.309], [1.345, 2.722, 7.358], [3.445, 7.693, 7.223], [0.142, 1.255, 8.766], [7.727, 2.847, 0.358], [8.939, 6.992, 2.552], [6.075, 0.644, 1.433], [7.961, 0.433, 5.176], [6.874, 2.294, 7.164]]}}, "structure_relaxed_by_dft": {"cubic_cell_side_angstrom": 9.684, "positions_angstrom": {"C": [[8.762, 4.307, 9.501], [7.649, 6.244, 1.433], [0.749, 8.401, 9.382], [9.268, 1.829, 2.762], [8.36, 2.932, 6.273], [3.365, 1.489, 1.079], [4.902, 4.47, 7.494], [3.278, 4.086, 2.456], [6.913, 9.27, 7.743], [2.143, 2.573, 4.006], [0.304, 8.784, 6.89], [4.157, 4.766, 0.203], [5.656, 4.017, 2.092], [5.955, 7.284, 9.439], [5.235, 7.827, 7.18], [2.804, 6.709, 8.742], [8.347, 5.659, 0.268], [7.802, 0.199, 0.882], [3.767, 4.387, 8.456], [1.78, 4.02, 6.163], [9.6, 0.277, 6.043], [4.722, 0.862, 5.98], [6.04, 3.242, 9.401], [9.418, 2.501, 4.061], [7.951, 7.65, 4.049], [8.897, 6.621, 9.167], [8.999, 7.958, 9.597], [1.908, 3.684, 0.691], [1.916, 5.349, 6.824], [6.899, 5.399, 5.481], [5.804, 2.615, 4.697], [5.509, 4.298, 0.616], [0.584, 5.932, 7.115], [6.937, 9.146, 6.359], [3.447, 1.443, 5.61], [4.521, 3.754, 2.95], [0.422, 6.256, 8.469], [2.602, 5.276, 8.165], [3.128, 4.352, 1.116], [1.406, 8.413, 3.703], [6.145, 3.771, 8.007], [4.851, 9.292, 5.109], [6.885, 7.493, 0.914], [2.062, 3.602, 3.05], [8.22, 2.333, 4.905], [5.77, 8.359, 5.907], [1.06, 3.62, 1.901], [6.024, 8.19, 8.247], [9.23, 5.838, 6.182], [7.531, 9.113, 3.709], [2.238, 2.193, 0.38], [2.337, 0.939, 6.245], [1.437, 7.038, 9.275], [7.925, 8.475, 0.563], [0.93, 1.506, 0.701], [1.071, 1.088, 5.626], [4.591, 2.89, 4.03], [8.066, 1.17, 9.42], [1.007, 1.982, 4.562], [7.262, 0.871, 8.223], [0.358, 2.327, 1.778], [7.895, 5.892, 6.434], [3.404, 2.269, 4.509], [5.838, 1.781, 5.777], [7.116, 3.117, 4.209], [0.428, 8.554, 2.531], [0.902, 9.294, 8.201], [3.084, 0.042, 1.413], [7.347, 4.656, 4.227]], "H": [[9.545, 5.506, 5.196], [9.579, 3.596, 3.897], [6.074, 4.881, 5.936], [1.384, 6.616, 0.62], [3.929, 2.038, 1.818], [2.003, 9.316, 3.865], [6.933, 4.522, 7.987], [2.761, 3.674, 5.88], [2.43, 2.126, 8.971], [6.257, 6.329, 8.978], [4.138, 5.383, 5.314], [8.6, 7.641, 4.93], [4.569, 4.043, 6.547], [5.413, 2.348, 9.41], [9.139, 2.398, 6.856], [8.542, 3.989, 6.28], [9.036, 0.829, 6.841], [8.472, 4.308, 8.436], [0.999, 8.125, 6.36], [3.526, 9.363, 2.337], [5.122, 5.527, 7.31], [3.862, 8.833, 4.981], [9.094, 8.204, 7.114], [1.187, 4.144, 5.265], [6.208, 5.098, 0.395], [3.472, 3.332, 8.446], [8.41, 4.834, 4.058], [0.878, 8.237, 4.638], [4.714, 0.527, 7.027], [7.542, 6.29, 7.381]], "Si": [[6.555, 5.461, 2.698], [2.982, 6.268, 5.555], [6.903, 2.673, 2.38], [8.694, 0.127, 2.509], [0.932, 5.303, 2.828], [4.31, 0.302, 9.65], [2.684, 9.658, 7.776], [1.325, 9.355, 1.158], [0.939, 4.427, 9.001], [5.672, 9.223, 3.374], [4.797, 7.166, 2.651], [6.345, 7.003, 4.727], [2.537, 6.89, 3.454], [4.22, 6.695, 0.318], [0.987, 2.881, 7.397], [3.462, 7.636, 7.267], [0.124, 1.186, 8.769], [7.764, 2.897, 0.384], [8.971, 7.0, 2.613], [6.08, 0.671, 1.469], [7.933, 0.427, 5.202], [6.862, 2.297, 7.157]]}}, "run_times": ["melt and quenches on learned NEPs in LAMMPS, and an anneal on PET-MAD-S 1.6, 6 runs (118 to 121 atoms): 6,045 to 7,717 s each on 4 vCPUs (AMD EPYC).", "r²SCAN+rVV10 relaxation in VASP, 6 runs (118 to 121 atoms): 405 to 2,066 s each on 16 vCPUs (AMD EPYC, Intel Xeon).", "r²SCAN response to a field in VASP, 3 runs (119 to 121 atoms): 553 to 1,237 s each on 16 vCPUs (AMD EPYC, Intel Xeon).", "r²SCAN+rVV10 force constants in VASP, 3 runs (119 to 121 atoms): 579 to 764 s each on 16 vCPUs (AMD EPYC).", "r²SCAN+rVV10 elastic constants in VASP, 6 runs (118 to 121 atoms): 605 to 1,019 s each on 16 vCPUs (AMD EPYC, Intel Xeon).", "HSE06 levels in VASP, 4 runs (119 to 121 atoms): 59 to 83 s each on 16 vCPUs (AMD EPYC).", "r²SCAN optical spectrum in VASP, 4 runs (119 to 121 atoms): 177 to 367 s each on 16 vCPUs (AMD EPYC, Intel Xeon).", "r²SCAN response to a field in VASP, with no result: 57 s on 16 vCPUs (AMD EPYC)."]}